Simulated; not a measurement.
{"material": "amorphous SiO₂/largely crystalline HfO₂ with an oxide layer of 50% B and 50% Lu", "family": "dipole layers between amorphous silica and largely crystalline hafnia", "design": {"dopant": "B", "codopant": "Lu", "share": 50}, "added_cations_1e14_per_cm2": {"B": 3.63, "Lu": 3.63}, "method": "Learned potentials made this structure. NEP89 quenched the two films, and PET-MAD relaxed them, and then, with every mass set to 25 u, melted the middle of the stack at 5000 K, held it at 3200 K for 4.5 ps, cooled it to 1400 K in 9 ps and then to 100 K, and relaxed it. r²SCAN at 500 eV (PAW, Γ point, dipole correction) then relaxed it for up to 12 steps, towards 0.12 eV/Å. Atoms tagged 0 stayed where the potentials put them, and those tagged 2 moved as one body. The undoped stacks' and crystalline oxides' values were calculated beforehand in the DFT code, with the same PAW files. A threshold shift is the vacuum step of a blank, which is the same stack with a layer of HfO₂, less this stack's.", "check_against_measurements": "This method missed its check: for six elements, differences between mean shifts were 0.32 V off, where 0.25 was allowed and predicting no change gives 0.44. That supports a large change's direction, and not its size. The other quantities are unchecked. No measured shift was compared for B. No measured shift was compared for Lu.", "limits": "There is no silicon channel, gate metal or fixed charge, and the layer was put at the interface by hand. The potentials have no explicit long-range electrostatics. PET-MAD's energies favour large dipoles more than r²SCAN's do, so it probably exaggerates differences between layers. The slab's free faces can set its gap. The melt's height is fixed by an assumed volume for each oxide, which the added thickness mostly repeats.", "note": "This is one small glass. Its step scatters from glass to glass by 0.6 to 1.2 V, depending on the layer, so only the mean of many is a prediction. A state's shares are as the DFT code divides it among the atoms, and another division would give other shares.", "zero_of_the_shifts": "The blank only adds HfO₂ to HfO₂, which should shift nothing, yet its vacuum step lies 0.26 ± 0.05 V from that of the stack with no layer, for an unknown cause. So the zero of these shifts is unsure by about that much, and those from the blank were mostly more negative than the measured ones. This layer's mean shift is negative from the blank and positive from the stack with no layer, so the calculation doesn't show which way it moves a threshold.", "threshold_shift_of_all_cells_V": {"mean": -0.141, "standard_error": 0.079, "cells": 125, "mean_from_the_stack_with_no_layer": 0.133}, "r2SCAN": {"vacuum_step_hafnia_less_silica_eV": -1.303, "slab_gap_eV": 4.235, "highest_filled_state_shares": {"Si": 0.01, "O": 0.94, "Hf": 0.05, "Lu": 0.0, "B": 0.0}, "lowest_empty_state_shares": {"Si": 0.0, "O": 0.4, "Hf": 0.57, "Lu": 0.02, "B": 0.0}, "threshold_shift_V": -0.538, "largest_force_left_eV_per_angstrom": 0.116, "dopants": {"B": {"effective_coordination_number": 2.98, "oxygen_bond_angstrom": 1.37, "share_of_its_oxygens_on_Si": 0.67, "share_of_its_oxygens_on_Hf": 0.17}, "Lu": {"effective_coordination_number": 5.31, "oxygen_bond_angstrom": 2.227, "share_of_its_oxygens_on_Si": 0.11, "share_of_its_oxygens_on_Hf": 0.84}}, "Si_O_Si_bridges": 40, "oxygens_on_one_Si": 16, "O_O_bonds": 0}, "structure_from_the_learned_potentials": {"cell_angstrom": [10.5, 10.5, 29.0], "elements": "Si O O O O Si Si O O O Si O Si O O Si Si O Si Si O O O O O O O Si O O Si O O O O O O O Si O Si Si O O Si O Si O O O O Si O O O O Si O O O Si O O Si O O Si O O Si Si Si O O O O Hf O O Hf Hf O O O O O Hf O O O O O Hf O O O Hf O O O O O O Hf O O Hf Hf Hf O O O O O Hf O O Hf Hf Hf O O Hf O O Hf O O O O Hf Hf O O Hf O Hf O Hf Hf O Hf Hf O O O O O O O O O Lu B Lu O B B B Lu O O O Lu", "tags": "11111010010010001101010101001101001111001001101010010010000111100101101111211121121112111212112221221111212212122111111222222121212211222212222211111111111111111111", "positions_angstrom": [[5.541, 2.628, 15.769], [7.568, 10.035, 12.237], [10.164, 9.534, 12.043], [8.304, 7.684, 12.91], [1.936, 0.561, 18.036], [1.683, 9.349, 5.982], [9.15, 6.922, 9.657], [3.358, 4.165, 8.577], [4.925, 0.256, 5.739], [8.529, 8.245, 10.37], [9.61, 0.079, 6.166], [5.833, 0.377, 8.206], [4.438, 2.18, 11.196], [0.012, 7.313, 8.858], [5.95, 8.423, 5.41], [5.747, 9.278, 8.476], [8.527, 2.799, 9.943], [2.572, 5.548, 13.743], [7.364, 8.308, 6.254], [7.198, 1.079, 11.961], [2.105, 6.207, 7.825], [1.536, 3.348, 17.715], [8.967, 1.576, 5.988], [6.936, 4.361, 12.631], [4.511, 8.769, 7.53], [5.491, 8.611, 9.92], [7.072, 8.589, 7.837], [4.584, 9.181, 5.936], [9.978, 3.472, 10.251], [2.221, 9.045, 11.983], [1.116, 0.447, 8.287], [5.733, 1.21, 11.267], [8.209, 4.13, 6.678], [3.106, 8.949, 5.258], [10.133, 2.558, 16.125], [4.909, 3.742, 11.147], [8.38, 1.581, 10.983], [4.584, 7.449, 12.092], [8.014, 2.541, 6.91], [8.266, 6.064, 8.578], [8.661, 8.874, 11.869], [0.682, 6.831, 7.453], [0.907, 7.991, 6.375], [0.385, 4.556, 12.616], [4.996, 7.195, 10.585], [1.533, 2.036, 8.272], [0.148, 4.75, 11.021], [8.243, 2.182, 8.482], [1.558, 5.104, 10.274], [2.145, 10.183, 7.293], [6.48, 2.259, 6.502], [1.131, 10.106, 11.475], [10.131, 0.107, 7.723], [10.202, 5.732, 6.797], [7.142, 2.045, 13.277], [7.892, 6.78, 6.085], [8.597, 5.654, 7.028], [3.987, 2.076, 7.312], [8.492, 9.428, 5.846], [9.599, 5.964, 10.878], [1.42, 4.417, 13.878], [3.755, 6.518, 9.772], [7.336, 3.864, 10.107], [5.31, 1.259, 6.943], [0.48, 10.253, 5.287], [3.565, 1.874, 9.88], [3.064, 2.584, 8.51], [1.136, 10.446, 9.874], [6.185, 6.076, 10.63], [2.675, 5.5, 9.145], [6.328, 4.562, 11.138], [0.24, 3.896, 16.835], [7.062, 0.235, 20.05], [1.278, 0.962, 12.444], [1.961, 9.356, 21.928], [8.999, 8.495, 15.017], [2.958, 7.544, 13.199], [4.092, 5.792, 16.716], [8.96, 9.356, 21.926], [5.471, 7.235, 16.193], [0.336, 9.57, 18.234], [3.711, 9.03, 23.741], [3.574, 5.48, 19.991], [0.538, 8.153, 19.555], [4.04, 2.937, 16.518], [1.957, 1.384, 21.726], [3.408, 4.371, 18.016], [0.162, 0.23, 20.046], [10.375, 2.756, 19.7], [5.46, 4.105, 21.926], [3.857, 7.795, 14.99], [8.961, 4.108, 21.93], [5.537, 6.338, 19.537], [5.941, 8.954, 17.128], [3.71, 1.338, 23.681], [0.209, 6.59, 23.691], [3.712, 10.469, 22.21], [0.848, 4.73, 15.459], [7.211, 6.588, 23.686], [1.962, 4.108, 21.925], [7.412, 5.419, 20.003], [6.614, 6.183, 17.628], [4.041, 0.111, 20.177], [5.33, 2.004, 19.661], [0.213, 3.778, 23.74], [7.352, 2.734, 19.386], [5.46, 7.884, 23.316], [0.209, 10.471, 22.211], [7.43, 4.333, 18.071], [7.209, 3.779, 23.742], [3.418, 2.744, 19.483], [0.21, 9.032, 23.74], [8.958, 1.385, 21.73], [9.303, 0.878, 17.709], [1.603, 1.845, 19.571], [5.378, 4.161, 18.76], [0.178, 5.601, 20.141], [8.879, 1.491, 19.679], [5.472, 9.45, 19.182], [8.96, 7.885, 23.317], [8.962, 6.636, 21.732], [3.712, 6.588, 23.688], [5.46, 2.633, 23.316], [5.458, 1.384, 21.73], [0.21, 1.338, 23.683], [1.76, 6.613, 19.684], [7.208, 9.03, 23.741], [9.439, 4.618, 17.517], [5.458, 6.632, 21.733], [6.801, 7.976, 19.755], [8.96, 2.633, 23.316], [1.959, 7.886, 23.32], [4.256, 7.848, 19.012], [5.68, 3.531, 14.417], [0.211, 5.223, 22.217], [5.461, 9.355, 21.924], [3.711, 5.222, 22.215], [7.211, 1.337, 23.687], [3.508, 0.907, 16.564], [7.211, 5.22, 22.215], [1.959, 6.636, 21.735], [1.96, 2.633, 23.312], [7.212, 10.471, 22.213], [3.71, 3.779, 23.74], [5.139, 0.806, 18.107], [5.281, 1.057, 15.502], [1.863, 5.842, 17.879], [9.45, 0.408, 15.472], [3.491, 1.896, 12.467], [1.135, 8.653, 16.682], [1.835, 2.847, 13.827], [1.221, 7.727, 14.192], [2.081, 6.798, 15.968], [9.641, 1.353, 16.413], [0.601, 9.624, 14.714], [6.818, 3.08, 16.644], [2.201, 1.88, 12.916], [6.6, 3.311, 13.448], [8.098, 7.813, 14.263], [8.85, 7.141, 19.627], [8.992, 8.737, 18.042], [6.94, 7.393, 14.886], [2.359, 0.252, 15.206], [7.938, 9.591, 16.486]]}, "structure_after_r2SCAN": {"cell_angstrom": [10.5, 10.5, 29.0], "elements": "Si O O O O Si Si O O O Si O Si O O Si Si O Si Si O O O O O O O Si O O Si O O O O O O O Si O Si Si O O Si O Si O O O O Si O O O O Si O O O Si O O Si O O Si O O Si Si Si O O O O Hf O O Hf Hf O O O O O Hf O O O O O Hf O O O Hf O O O O O O Hf O O Hf Hf Hf O O O O O Hf O O Hf Hf Hf O O Hf O O Hf O O O O Hf Hf O O Hf O Hf O Hf Hf O Hf Hf O O O O O O O O O Lu B Lu O B B B Lu O O O Lu", "tags": "11111010010010001101010101001101001111001001101010010010000111100101101111211121121112111212112221221111212212122111111222222121212211222212222211111111111111111111", "positions_angstrom": [[5.281, 2.642, 15.581], [7.548, 10.066, 12.209], [10.117, 9.517, 12.005], [8.179, 7.668, 12.772], [1.627, 0.571, 17.813], [1.683, 9.349, 5.982], [9.139, 6.941, 9.638], [3.358, 4.165, 8.577], [4.925, 0.256, 5.739], [8.502, 8.287, 10.288], [9.61, 0.079, 6.166], [5.833, 0.377, 8.206], [4.418, 2.176, 11.199], [0.012, 7.313, 8.858], [5.95, 8.423, 5.41], [5.747, 9.278, 8.476], [8.492, 2.824, 9.926], [2.456, 5.483, 13.64], [7.364, 8.308, 6.254], [7.182, 1.118, 11.954], [2.105, 6.207, 7.825], [1.256, 3.301, 17.516], [8.967, 1.576, 5.988], [6.936, 4.39, 12.598], [4.511, 8.769, 7.53], [5.48, 8.62, 9.923], [7.072, 8.589, 7.837], [4.584, 9.181, 5.936], [9.94, 3.524, 10.135], [2.17, 8.988, 11.849], [1.116, 0.447, 8.287], [5.733, 1.232, 11.235], [8.209, 4.13, 6.678], [3.106, 8.949, 5.258], [9.864, 2.518, 15.91], [4.878, 3.744, 11.17], [8.382, 1.636, 11.006], [4.57, 7.446, 12.102], [8.014, 2.541, 6.91], [8.266, 6.064, 8.578], [8.601, 8.888, 11.794], [0.682, 6.831, 7.453], [0.907, 7.991, 6.375], [0.287, 4.449, 12.529], [4.978, 7.209, 10.592], [1.533, 2.036, 8.272], [0.109, 4.755, 10.958], [8.243, 2.182, 8.482], [1.542, 5.112, 10.262], [2.145, 10.183, 7.293], [6.48, 2.259, 6.502], [1.094, 10.079, 11.419], [10.131, 0.107, 7.723], [10.202, 5.732, 6.797], [7.087, 2.076, 13.271], [7.892, 6.78, 6.085], [8.597, 5.654, 7.028], [3.987, 2.076, 7.312], [8.492, 9.428, 5.846], [9.59, 6.003, 10.872], [1.317, 4.343, 13.784], [3.728, 6.531, 9.79], [7.28, 3.862, 10.077], [5.31, 1.259, 6.943], [0.48, 10.253, 5.287], [3.554, 1.875, 9.878], [3.064, 2.584, 8.51], [1.101, 10.429, 9.839], [6.156, 6.083, 10.597], [2.675, 5.5, 9.145], [6.292, 4.574, 11.118], [-0.036, 3.853, 16.638], [6.749, 0.243, 19.832], [1.247, 0.924, 12.372], [1.65, 9.39, 21.704], [8.938, 8.385, 14.886], [2.833, 7.47, 13.058], [3.852, 5.851, 16.624], [8.648, 9.39, 21.703], [5.255, 7.229, 16.011], [0.059, 9.576, 18.011], [3.4, 9.064, 23.517], [3.277, 5.478, 19.785], [0.291, 8.189, 19.334], [3.784, 2.988, 16.304], [1.646, 1.417, 21.503], [3.123, 4.359, 17.833], [-0.145, 0.244, 19.815], [10.038, 2.753, 19.438], [5.149, 4.138, 21.703], [3.653, 7.788, 14.843], [8.65, 4.142, 21.706], [5.229, 6.341, 19.319], [5.654, 8.931, 16.953], [3.399, 1.371, 23.457], [-0.102, 6.623, 23.467], [3.401, 10.503, 21.986], [0.65, 4.68, 15.298], [6.899, 6.622, 23.462], [1.65, 4.142, 21.701], [7.109, 5.426, 19.793], [6.389, 6.171, 17.413], [3.744, 0.13, 19.956], [5.032, 2.002, 19.444], [-0.098, 3.812, 23.516], [7.058, 2.739, 19.2], [5.149, 7.917, 23.093], [-0.102, 10.505, 21.987], [7.162, 4.321, 17.889], [6.898, 3.812, 23.518], [3.12, 2.741, 19.268], [-0.102, 9.065, 23.516], [8.647, 1.418, 21.506], [8.976, 0.857, 17.472], [1.284, 1.856, 19.344], [5.092, 4.168, 18.553], [-0.121, 5.646, 19.917], [8.565, 1.468, 19.444], [5.169, 9.45, 18.985], [8.648, 7.918, 23.093], [8.65, 6.669, 21.509], [3.4, 6.622, 23.465], [5.148, 2.666, 23.092], [5.147, 1.417, 21.506], [-0.101, 1.372, 23.459], [1.483, 6.633, 19.466], [6.897, 9.063, 23.517], [9.162, 4.596, 17.281], [5.147, 6.665, 21.509], [6.495, 7.971, 19.533], [8.649, 2.666, 23.092], [1.648, 7.919, 23.096], [3.925, 7.865, 18.867], [5.505, 3.564, 14.249], [-0.101, 5.257, 21.994], [5.15, 9.388, 21.7], [3.4, 5.255, 21.991], [6.9, 1.371, 23.463], [3.237, 0.946, 16.379], [6.9, 5.254, 21.991], [1.648, 6.669, 21.512], [1.649, 2.667, 23.088], [6.9, 10.505, 21.989], [3.399, 3.813, 23.516], [4.838, 0.804, 17.885], [4.989, 1.086, 15.284], [1.564, 5.799, 17.69], [9.212, 0.35, 15.248], [3.468, 1.836, 12.448], [0.906, 8.63, 16.503], [1.786, 2.795, 13.774], [1.066, 7.676, 13.988], [1.859, 6.781, 15.813], [9.356, 1.312, 16.187], [0.416, 9.572, 14.526], [6.553, 3.046, 16.484], [2.173, 1.819, 12.88], [6.526, 3.342, 13.386], [7.992, 7.799, 14.124], [8.559, 7.138, 19.396], [8.714, 8.721, 17.823], [6.793, 7.546, 14.774], [2.179, 0.196, 15.006], [7.677, 9.489, 16.221]]}, "run_times": ["melt and quench of 2 cells with the learned potential PET-MAD, 64 runs (164 atoms): 3,859 to 5,714 s each on 4 vCPUs (AMD EPYC, Intel Xeon).", "r²SCAN relaxation, 127 runs (164 atoms): 118 to 786 s each on 16 vCPUs (AMD EPYC, Intel Xeon).", "HSE06 single point, 4 runs (164 atoms): 453 to 815 s each on 16 vCPUs (AMD EPYC, Intel Xeon)."]}